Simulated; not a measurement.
{"formula": "Pb2ZrTiO6", "space_group": "P4mm", "property": "lattice thermal conductivity", "of": {"temperature_K": 300}, "method": {"name": "the phonons' Boltzmann equation with three-phonon, four-phonon and isotope scattering, and wave-like tunnelling between branches, on forces from r²SCAN", "program": "The DFT code, phono3py 4.13 and FourPhonon 1.3, with our own scripts for the force constants", "known_error": "In our tests near 300 K, some in PBEsol, crystals that were too anharmonic for this method or had imaginary modes came out at 0.3 to 4 times the measured value."}, "notes": ["Zr and Ti are ordered here on sites with like surroundings, over which a real sample may mix them at random. The conductivity is the ordered model's. Scattering by disorder is left out, so the disordered alloy's may be several times lower, above all where it mixes unlike masses.", "Wavevectors q are in the reciprocal axes of the conventional cell.", "The vibrations are calculated without spin–orbit coupling, which can shift them with such heavy atoms.", "The remaining notes are on the crystal's structure and ground state.", "The gap in r²SCAN is typically 20 to 30% too narrow, by our tests.", "With spin–orbit coupling a gap in r²SCAN is usually too narrow, so it needn't be nearer the real one than the gap without."], "caution": "Some of these results are doubtful; see the notes after them.", "values": {"conductivity_W_per_m_K": null}, "structure": {"cell": {"a": 5.646, "c": 4.325}, "sites": [["Pb", "2c", 0.5, 0, 0], ["Zr", "1a", 0, 0, 0.4383], ["Ti", "1b", 0.5, 0.5, 0.4484], ["O", "1a", 0, 0, 0.8945], ["O", "1b", 0.5, 0.5, 0.8512], ["O", "4d", 0.2583, 0.2583, 0.3533]], "relaxed_in": "r²SCAN", "starting_structure": "a calculated one from the Materials Project"}, "ground_state": {"method": "r²SCAN", "program": "dft", "energy_above_hull_meV_per_atom": 21, "magnetic_order": "none"}, "notes_on_the_results": {"notes": ["The conductivity isn't settled, since at 300 K the calculated widths of its phonons are on average 10.7% of their frequencies, and we trust this perturbation theory only up to 8%. The fitted force constants give no imaginary phonon.", "The solution itself came to 1.43 W/(m K), as a mean over directions. That and the figures below may be far off, and count as no values. In our tests, crystals that were too anharmonic mostly came out at 0.4 to 0.9 times their measured conductivities, but CuI at 4 times. The force constants were fitted to the forces in 128 randomly displaced supercells, with Born charges found by perturbation theory with r²SCAN.", "By direction, the solution came to 1.59 W/(m K) in the plane of a and b, and 1.12 along c.", "The heat capacity is 2.47 MJ/(m³ K). In displacements as large as classical thermal motion's, the cubic forces are 15% of the harmonic ones. The strongest bonds set that figure, which says little of a loosely held atom. Over all the modes, most of which carry little heat, the phonons' widths are on average 10.7% of their frequencies. Four-phonon collisions make 27% of the scattering of those that carry the heat.", "Half of the heat is carried by phonons below 134 cm⁻¹, and nine tenths below 426, in a spectrum that reaches 853. Half is carried by free paths of over 0.93 nm, in modes that hold 9.6% of the heat capacity. Half is carried by phonons that are faster than 2.4 km/s, and half by those that live longer than 0.39 ps. These medians follow whichever modes still carry the heat, so more scattering can raise them.", "By frequency, in steps of 100 cm⁻¹ from zero, the shares of the heat are 42, 22, 13, 9, 6, 1 and 2%, with 3% above 700. By branch, counted from the lowest at each wavevector, the first 6 carry 8, 9, 10, 5, 6 and 2%, and the other 24 together 59%.", "These are the 8 modes with the largest shares of the heat on this mesh of 891 wavevectors, each with its number of equivalent wavevectors, its frequency, speed and lifetime, and their joint share: branch 2 at q = (1/9, 0, 0), ×4, 18 cm⁻¹, 2.8 km/s, 14 ps, 3.1%; branch 1 at q = (1/9, 1/9, 1/11), ×8, 19 cm⁻¹, 3.3 km/s, 6.0 ps, 2.9%; branch 3 at q = (0, 0, 1/11), ×2, 31 cm⁻¹, 4.3 km/s, 8.7 ps, 2.4%; branch 1 at q = (1/9, 0, 1/11), ×8, 12 cm⁻¹, 2.7 km/s, 6.1 ps, 2.3%; branch 2 at q = (1/9, 1/9, 0), ×4, 26 cm⁻¹, 2.8 km/s, 11 ps, 2.0%; branch 4 at q = (1/9, 1/9, 0), ×4, 46 cm⁻¹, 3.9 km/s, 5.5 ps, 2.0%; branch 3 at q = (1/9, 0, 0), ×4, 35 cm⁻¹, 4.8 km/s, 2.5 ps, 1.6%; branch 1 at q = (1/9, 0, 0), ×4, 18 cm⁻¹, 2.2 km/s, 8.6 ps, 1.1%. The modes nearest Γ also stand for the longer waves that the mesh misses, so their shares, and those of the lowest frequencies, depend on the mesh. The four-phonon rates are sampled at random, so the lifetime and share of a mode that is scattered mostly that way can be far off.", "It would be 38% higher without four-phonon scattering, the same with one isotope of each element, and 1% lower by relaxation times, which treat every collision as resisting the flow. Tunnelling between modes gives 39% of it, or 0.55 W/(m K), which is left out of the shares of the heat above. Our own correction for the longest sound waves, which phono3py's mesh samples poorly, gives 4% of the conductivity. In grains of 100 nm, whose walls scatter every phonon, it is 1.38 W/(m K), or 97% as much. Of the heat in those grains, tunnelling aside, half is carried below 144 cm⁻¹ and nine tenths below 430, and the lowest three branches carry 25%. With the bulk crystal's tunnelling, the conductivity within such a grain is 1.53 W/(m K) along a, 1.53 along b and 1.08 along c. Tunnelling isn't calculated again for the mean values without four-phonon scattering, with one isotope of each element and in grains, but is held at 0.55 W/(m K).", "By the fitted force constants, the lowest optical mode at Γ is 45 cm⁻¹, moving the atoms mostly perpendicular to c, with 93% of its kinetic energy on Pb; and the lowest mode of the waves that double the cell, at Z, is 33 cm⁻¹, moving the atoms mostly perpendicular to c, with 95% of its kinetic energy on Pb. Under 40 cm⁻¹ the fit can be off by tens of cm⁻¹, and can hide a weak instability.", "At 300 K its phonons are strongly damped. Heat then also shifts their frequencies, which is left out, and can change the value by a third or more.", "A separate calculation of its harmonic spectrum, by frozen waves, found no imaginary mode at its own wavevectors.", "The remaining notes are on the crystal's structure and ground state.", "The crystal's relaxation began in space group P1 with 10 atoms in the primitive cell, and ended within 0.03 Å of the higher symmetry of space group P4mm."]}, "run_times": {"this_property": ["Drawing of randomly displaced supercells: 2 s on 4 vCPUs (Intel Xeon).", "r²SCAN single point, 108 runs: from 14 s (30 atoms, 9 k-points) to 38 s (40 atoms, 12 k-points) on 4 vCPUs (AMD EPYC), summing to 46 min.", "r²SCAN single point, 24 runs (50 atoms): from 10 s (9 k-points) to 19 s (2×2×2 k-mesh) on 16 vCPUs (AMD EPYC), summing to 5.0 min.", "r²SCAN DFPT permittivity and Born charges with their ground state (10 atoms, 64 k-points, further k-points of its own for the field's response): 16 s on 16 vCPUs (AMD EPYC).", "phono3py and FourPhonon, phonon Boltzmann transport with three-phonon scattering and randomly sampled four-phonon processes, after a fit of force constants to given forces (10 atoms, 891 three-phonon q-points): 3.0 min on 16 vCPUs (AMD EPYC).", "Together these used 5.3 vCPU-hours."]}}